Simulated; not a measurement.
{"material": "amorphous Zr₀.₇Si₀.₃O₂ on 4H-SiC", "family": "amorphous insulators on GaN and silicon carbide", "design": {"channel": "4H-SiC", "host": "Zr", "guest": "Si", "share": 0.3, "nitrogen": 0}, "what": "one cell of amorphous Zr₀.₇Si₀.₃O₂", "formula": "Zr24O68Si10", "method": "Quenched from the melt with the learned potential PET-MAD, which also gave the vibrations, and relaxed with its cell in r²SCAN (our DFT code). The gap with vibrations is from one snapshot, so its difference from the gap at rest is noisy. A gap is at Γ. It passes over one filled level for every 20 anions, and up to as many empty ones that are spread over fewer than ten atoms. The optical permittivity is from r²SCAN in VASP.", "check_against_measurements": {"summary": "Barriers for holes were compared with 18 photoemission values from three groups, mostly of simple oxides on GaN. A change of insulator within one group's values was 0.63 eV off, against 1.03 eV for predicting no change, but among the metal oxides alone it was hardly better than predicting no change. Barriers for electrons failed the same check (1.6 eV off, no better than no change), and oxynitrides, the interface's own dipole and the other properties are unchecked.", "properties": {"barrier for holes": {"bar": "missed, with an error in a change of 0.63 eV, where 0.5 was allowed and predicting no change gives 1.03", "least_change_taken_as_resolved": "0.65 eV"}}, "failed": {"barrier for electrons": "an error in a change of 1.63 eV, against a bar of 0.50 and 1.60 for predicting no change"}}, "known_limit": "Against 12 measured cases on GaN and SiC, ten of this method's conduction edges were within about 0.8 eV, as often high as low. MgO's was about 3 eV too low, and that of an oxide of Al and Ti 1.5 eV too high. So a change in the barrier for electrons between insulators was no better than predicting none.", "caveats": ["By our own rule, a cell is partly crystallised if its cations' strongest Bragg peak is over half a perfect crystal's. Glassy ones have 0.15 to 0.4 of it, and some lie between.", "The hybrid's gaps of these glasses can miss those of real films by about 2 eV either way. Silica's is 9.9 eV against a measured 8.9 (Afanas'ev and Stesmans, 2000), and MgO's barriers on GaN are 2.3 eV for holes and 0.1 for electrons, against a measured 1.2 and 2.8 (Supardan and colleagues, 2019)."], "quench_ps": 13.8, "partly_crystallised": false, "density_g_cm3": 4.36, "optical_permittivity_zz": 3.79, "gap_ev": {"r2scan": 4.419, "hse06": 5.516, "dielectric_dependent_pbe0": 6.419, "dielectric_dependent_pbe0_with_vibrations": 6.112}, "cations": {"Si": {"anions_around": 4.1, "median_bond_angstrom": 1.636}, "Zr": {"anions_around": 6.625, "median_bond_angstrom": 2.138}}, "largest_force_left_ev_angstrom": 0.036, "structure_from_learned_potential": {"lattice_angstrom": [[11.129, 0.0, 0.0], [0.0, 11.129, 0.0], [0.0, 0.0, 11.129]], "sites_fractional": [["O", 0.4866, 0.9788, 0.8548], ["Si", 0.5367, 0.2626, 0.2647], ["Zr", 0.3105, 0.0989, 0.1623], ["Zr", 0.4839, 0.8481, 0.2173], ["O", 0.465, 0.0127, 0.1025], ["O", 0.227, 0.2513, 0.0364], ["O", 0.6126, 0.8522, 0.5388], ["Zr", 0.3954, 0.1186, 0.5026], ["Si", 0.8673, 0.6713, 0.0766], ["Zr", 0.9098, 0.9548, 0.7886], ["O", 0.3452, 0.1345, 0.6979], ["O", 0.3123, 0.4995, 0.3603], ["Zr", 0.0934, 0.1003, 0.9711], ["Zr", 0.8083, 0.4405, 0.8229], ["O", 0.6406, 0.2652, 0.1568], ["O", 0.6305, 0.7587, 0.8464], ["O", 0.8324, 0.3591, 0.3211], ["O", 0.6655, 0.0284, 0.0036], ["Zr", 0.7341, 0.7097, 0.29], ["O", 0.4623, 0.9464, 0.3922], ["Zr", 0.1591, 0.619, 0.4118], ["Si", 0.7755, 0.7269, 0.831], ["O", 0.2832, 0.0986, 0.3461], ["O", 0.1348, 0.2139, 0.8057], ["O", 0.1397, 0.0464, 0.1309], ["O", 0.5633, 0.0705, 0.5934], ["O", 0.3889, 0.3845, 0.7795], ["O", 0.8291, 0.1088, 0.2095], ["O", 0.4272, 0.8483, 0.6919], ["Zr", 0.5678, 0.6394, 0.9915], ["O", 0.2814, 0.0629, 0.9273], ["O", 0.0084, 0.2616, 0.0974], ["Zr", 0.6577, 0.0144, 0.4321], ["O", 0.8485, 0.8034, 0.1402], ["O", 0.0635, 0.2974, 0.604], ["O", 0.0684, 0.0786, 0.5815], ["O", 0.127, 0.4424, 0.4561], ["Zr", 0.2943, 0.9563, 0.7739], ["O", 0.0023, 0.6485, 0.0317], ["O", 0.9176, 0.1525, 0.7383], ["O", 0.6812, 0.2873, 0.811], ["O", 0.8226, 0.3685, 0.6475], ["Zr", 0.7352, 0.4069, 0.4682], ["O", 0.2581, 0.8108, 0.8679], ["O", 0.1804, 0.3097, 0.2681], ["O", 0.2363, 0.6553, 0.0442], ["Si", 0.1367, 0.3246, 0.1286], ["O", 0.0559, 0.6409, 0.5638], ["O", 0.2942, 0.9652, 0.5459], ["Si", 0.5256, 0.0515, 0.9739], ["O", 0.4094, 0.6257, 0.8714], ["O", 0.6132, 0.7229, 0.148], ["Zr", 0.4826, 0.52, 0.7234], ["O", 0.4329, 0.7696, 0.0396], ["O", 0.6677, 0.5756, 0.3904], ["O", 0.092, 0.9844, 0.8162], ["O", 0.6647, 0.9094, 0.2742], ["O", 0.833, 0.0274, 0.5072], ["O", 0.5765, 0.4575, 0.5774], ["Zr", 0.4909, 0.5395, 0.4234], ["O", 0.1287, 0.4629, 0.0975], ["O", 0.104, 0.6457, 0.2471], ["O", 0.8282, 0.5893, 0.1899], ["O", 0.8709, 0.8173, 0.8996], ["O", 0.9826, 0.4591, 0.7919], ["Zr", 0.6056, 0.9063, 0.717], ["Zr", 0.6026, 0.3418, 0.9827], ["Zr", 0.8802, 0.7144, 0.574], ["Zr", 0.3188, 0.2327, 0.8429], ["O", 0.4805, 0.7133, 0.3507], ["O", 0.8123, 0.6142, 0.7404], ["Si", 0.3266, 0.7187, 0.952], ["Zr", 0.2124, 0.9355, 0.3709], ["O", 0.6179, 0.5033, 0.8476], ["Si", 0.2387, 0.3704, 0.3897], ["O", 0.42, 0.6248, 0.5757], ["Si", 0.0516, 0.182, 0.6853], ["O", 0.5562, 0.3811, 0.3472], ["O", 0.5287, 0.48, 0.0612], ["Si", 0.9733, 0.9841, 0.5172], ["O", 0.9201, 0.0368, 0.9715], ["O", 0.9776, 0.876, 0.6186], ["Zr", 0.9977, 0.4577, 0.6141], ["O", 0.7744, 0.6332, 0.9645], ["O", 0.5452, 0.148, 0.3575], ["O", 0.303, 0.8987, 0.2186], ["O", 0.7819, 0.8196, 0.7027], ["O", 0.8651, 0.5357, 0.51], ["O", 0.7849, 0.3709, 0.002], ["Zr", 0.8339, 0.2835, 0.1687], ["O", 0.0358, 0.944, 0.3929], ["O", 0.4111, 0.2511, 0.1961], ["O", 0.7096, 0.2288, 0.5021], ["Zr", 0.7403, 0.1888, 0.6729], ["Zr", 0.426, 0.8115, 0.5151], ["Si", 0.1182, 0.6059, 0.1072], ["O", 0.4868, 0.1943, 0.9472], ["O", 0.2565, 0.7657, 0.4358], ["O", 0.733, 0.0287, 0.7661], ["O", 0.3228, 0.2883, 0.4739], ["O", 0.8377, 0.7777, 0.4206], ["Zr", 0.8044, 0.9771, 0.0992]]}, "structure_after_r2scan": {"lattice_angstrom": [[11.323, 0.087, 0.056], [0.087, 11.552, -0.126], [0.056, -0.126, 10.363]], "sites_fractional": [["O", 0.4963, 0.9829, 0.8431], ["Si", 0.5286, 0.264, 0.2535], ["Zr", 0.3036, 0.1027, 0.1494], ["Zr", 0.4769, 0.8608, 0.2042], ["O", 0.4653, 0.0177, 0.1003], ["O", 0.2159, 0.2523, 0.0336], ["O", 0.6091, 0.8068, 0.5287], ["Zr", 0.4071, 0.1049, 0.495], ["Si", 0.854, 0.6704, 0.1084], ["Zr", 0.9049, 0.9623, 0.796], ["O", 0.3677, 0.135, 0.6923], ["O", 0.3223, 0.4785, 0.3462], ["Zr", 0.0811, 0.1098, 0.9686], ["Zr", 0.8079, 0.4585, 0.8315], ["O", 0.6299, 0.2599, 0.1368], ["O", 0.6318, 0.7605, 0.8442], ["O", 0.8264, 0.3593, 0.3076], ["O", 0.6678, 0.0269, 0.0042], ["Zr", 0.7023, 0.7297, 0.323], ["O", 0.4377, 0.9317, 0.3827], ["Zr", 0.1997, 0.6091, 0.4413], ["Si", 0.7759, 0.7384, 0.8431], ["O", 0.2822, 0.0939, 0.347], ["O", 0.1437, 0.2144, 0.7794], ["O", 0.1332, 0.0591, 0.1346], ["O", 0.5795, 0.0437, 0.5627], ["O", 0.4176, 0.3766, 0.8252], ["O", 0.7996, 0.107, 0.2324], ["O", 0.4428, 0.8343, 0.6973], ["Zr", 0.5627, 0.6471, 0.9917], ["O", 0.2841, 0.0706, 0.9281], ["O", 0.0012, 0.2677, 0.0991], ["Zr", 0.6966, 0.0632, 0.4003], ["O", 0.8447, 0.8022, 0.1692], ["O", 0.0235, 0.2831, 0.5691], ["O", 0.0771, 0.0705, 0.5692], ["O", 0.1699, 0.436, 0.5042], ["Zr", 0.3176, 0.9532, 0.7683], ["O", 0.9868, 0.6362, 0.0649], ["O", 0.9264, 0.1531, 0.7441], ["O", 0.679, 0.2916, 0.8111], ["O", 0.8164, 0.3806, 0.6488], ["Zr", 0.739, 0.4193, 0.466], ["O", 0.259, 0.8176, 0.8633], ["O", 0.1699, 0.3111, 0.2819], ["O", 0.2133, 0.6541, 0.0311], ["Si", 0.128, 0.3273, 0.1331], ["O", 0.0718, 0.6305, 0.5782], ["O", 0.3, 0.9581, 0.5641], ["Si", 0.534, 0.0577, 0.9691], ["O", 0.3985, 0.626, 0.8624], ["O", 0.6168, 0.7541, 0.1355], ["Zr", 0.4704, 0.511, 0.7228], ["O", 0.417, 0.7572, 0.0462], ["O", 0.6642, 0.5787, 0.4177], ["O", 0.0797, 0.9869, 0.8292], ["O", 0.6621, 0.9252, 0.278], ["O", 0.8498, 0.0328, 0.5029], ["O", 0.5621, 0.4505, 0.5723], ["Zr", 0.4925, 0.5331, 0.4055], ["O", 0.128, 0.4586, 0.0921], ["O", 0.1227, 0.6219, 0.2721], ["O", 0.7922, 0.6006, 0.2199], ["O", 0.8477, 0.8418, 0.9264], ["O", 0.9808, 0.4522, 0.8001], ["Zr", 0.6183, 0.9006, 0.6964], ["Zr", 0.5816, 0.3527, 0.9689], ["Zr", 0.9028, 0.7103, 0.5797], ["Zr", 0.3208, 0.2285, 0.8428], ["O", 0.489, 0.7054, 0.3346], ["O", 0.83, 0.6287, 0.7501], ["Si", 0.3126, 0.7167, 0.9478], ["Zr", 0.218, 0.9319, 0.3637], ["O", 0.6155, 0.5148, 0.8362], ["Si", 0.2542, 0.3611, 0.3989], ["O", 0.3891, 0.6091, 0.559], ["Si", 0.05, 0.1811, 0.6651], ["O", 0.5635, 0.3801, 0.3344], ["O", 0.5335, 0.4955, 0.071], ["Si", 0.9828, 0.9766, 0.508], ["O", 0.9087, 0.0531, 0.9901], ["O", 0.985, 0.8765, 0.6175], ["Zr", 0.0035, 0.4501, 0.6102], ["O", 0.7739, 0.6425, 0.975], ["O", 0.5411, 0.1514, 0.346], ["O", 0.2945, 0.9065, 0.1933], ["O", 0.7928, 0.8242, 0.7057], ["O", 0.8806, 0.535, 0.5046], ["O", 0.7733, 0.3838, 0.0056], ["Zr", 0.8223, 0.272, 0.1531], ["O", 0.0414, 0.9319, 0.3744], ["O", 0.4013, 0.2552, 0.189], ["O", 0.7162, 0.2332, 0.4955], ["Zr", 0.7561, 0.195, 0.6766], ["Zr", 0.4271, 0.7982, 0.5105], ["Si", 0.1137, 0.5959, 0.1188], ["O", 0.4895, 0.1911, 0.9421], ["O", 0.2586, 0.7692, 0.4291], ["O", 0.7371, 0.0347, 0.7541], ["O", 0.3418, 0.2759, 0.4735], ["O", 0.8387, 0.7744, 0.4296], ["Zr", 0.796, 0.9618, 0.1073]]}, "run_times": ["r²SCAN and HSE06 on the channel's crystal in our DFT code (8 atoms): 8 s on 16 vCPUs (Intel Xeon).", "melt, quench and vibrations of the glass with PET-MAD, 6 runs (102 atoms): 1,764 to 1,959 s each on 4 vCPUs (AMD EPYC).", "r²SCAN relaxation of the glass in our DFT code, 6 runs (102 atoms): 129 to 312 s each on 16 vCPUs (AMD EPYC, Intel Xeon).", "levels of the glass in our DFT code, once with HSE06 and twice with dielectric-dependent PBE0, 6 runs (102 atoms): 191 to 314 s each on 16 vCPUs (AMD EPYC, Intel Xeon).", "melt and quench of the insulator on the channel with PET-MAD, 10 runs (279 atoms): 809 to 1,711 s each on 16 vCPUs (AMD EPYC, Intel Xeon).", "r²SCAN relaxation of the stack in our DFT code, 10 runs (375 atoms): 168 to 806 s each on 16 vCPUs (AMD EPYC, Intel Xeon)."]}